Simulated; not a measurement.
{"formula": "MnPtSnO6", "space_group": "P4_2nm", "property": "lattice thermal conductivity", "of": {"temperature_K": 300}, "method": {"name": "the phonons' Boltzmann equation with three-phonon, four-phonon and isotope scattering but none by spins, and wave-like tunnelling between branches, on forces from r²SCAN+U", "program": "The DFT code, phono3py 4.13 and FourPhonon 1.3, with our own scripts for the force constants and the isotopes' scattering", "known_error": "In our test of r²SCAN near 300 K on 44 crystals that are bonded in three dimensions, it lay typically 13% above single crystals' measured values and 50% above polycrystals', and one in ten was off by a factor of 2. None of those was a metal or a magnet, or held hydrogen. Our tests used an earlier version of our scripts."}, "notes": ["The conductivity is a mean over directions, for the perfect lattice as it is at 0 K, whether or not that survives to this temperature.", "The force constants were fitted to the forces in 40 randomly displaced supercells, with Born charges found by perturbation theory with PBEsol+U, on the crystal as relaxed in that, with a U of 3.9 eV on Mn.", "The strongest bonds set the cubic forces' share, which says little of a loosely held atom.", "The carriers' medians are weighted by the heat that each mode carries, and that of the free path needn't be the product of the other two. These medians follow whichever modes still carry the heat, so more scattering can raise them.", "Branches are counted from the lowest at each wavevector.", "The phonons' mesh has 405 wavevectors, and a listed mode's share of the heat is that of all its equivalent wavevectors together. The modes nearest Γ also stand for the longer waves that the mesh misses, so their shares, and those of the lowest frequencies, depend on the mesh.", "Tunnelling between branches is in the conductivity, and is left out of the shares of the heat and of the medians.", "The grains' walls are taken to scatter every phonon. The values by axis within one grain include tunnelling.", "The crystal is taken as perfectly ordered, and any mixing of its elements on one kind of site, as in a solid solution, would usually lower the conductivity, and greatly if their masses differ widely.", "An element's sites are numbered in the order in which the structure lists them.", "The heat capacity and the diffusivity too are the vibrations' alone.", "Wavevectors q are in the reciprocal axes of the conventional cell.", "The values leave out spin–orbit coupling.", "The remaining notes are on the crystal's structure and ground state.", "In our tests on oxides, the gap in r²SCAN with a U missed measured ones by 0.5 eV on average, and was about as often too wide as too narrow.", "r²SCAN+U can choose the wrong magnetic order, or give one to a crystal that really has none."], "structure": {"cell": {"a": 4.567, "c": 9.283}, "sites": [["Mn", "2a", 0, 0, 0], ["Pt", "2a", 0, 0, 0.3345], ["Sn", "2a", 0, 0, 0.6676], ["O", "4c", 0.1839, 0.1839, 0.1597], ["O", "4c", 0.1915, 0.1915, 0.8413], ["O", "4c", 0.202, 0.202, 0.4993]], "relaxed_in": "r²SCAN+U (U = 1.7 eV on Mn)", "starting_structure": "a calculated one from the Alexandria database"}, "values": {"conductivity_W_per_m_K": 21, "conductivity_by_axis_W_per_m_K": {"a": 19, "b": 19, "c": 24}, "isotopically_pure_conductivity_W_per_m_K": 21, "conductivity_in_100_nm_grains_W_per_m_K": 12, "conductivity_by_axis_within_one_100_nm_grain_W_per_m_K": {"a": 12, "b": 12, "c": 12}, "frequency_below_which_heat_is_carried_in_100_nm_grains_cm-1": {"50%": 108, "90%": 223}, "percent_of_heat_by_the_lowest_three_branches_in_100_nm_grains": 56, "lattice_thermal_diffusivity_mm2_per_s": 7.5, "isochoric_heat_capacity_MJ_per_m3_K": 2.76, "heat_carriers": {"median_free_path_nm": null, "median_speed_km_per_s": 3.5, "median_lifetime_ps": null, "percent_of_heat_capacity_that_carries_half_the_heat": null}, "frequency_below_which_heat_is_carried_cm-1": {"50%": 88, "90%": 171}, "percent_of_heat_by_frequency_cm-1": {"0 to 50": 18, "50 to 75": 21, "75 to 100": 20, "100 to 125": 17, "125 to 150": 10, "150 to 175": 4, "175 to 200": 2, "200 to 225": 2, "225 to 250": 2, "over 250": 4}, "percent_of_heat_by_branch": {"1": 29, "2": 25, "3": 14, "4": 7, "5": 4, "6": 7, "7 to 54": 13}, "modes_that_carry_the_most_heat": [{"branch": 1, "at": "q = (1/9, 0, 0)", "equivalent_wavevectors": 4, "frequency_cm-1": 30, "speed_km_per_s": 3.6, "lifetime_ps": null, "percent_of_heat": null}, {"branch": 3, "at": "q = (1/9, 0, 1/5)", "equivalent_wavevectors": 8, "frequency_cm-1": 73, "speed_km_per_s": 6.9, "lifetime_ps": null, "percent_of_heat": null}, {"branch": 3, "at": "q = (0, 0, 1/5)", "equivalent_wavevectors": 2, "frequency_cm-1": 56, "speed_km_per_s": 7.7, "lifetime_ps": null, "percent_of_heat": null}, {"branch": 2, "at": "q = (1/9, 0, 1/5)", "equivalent_wavevectors": 8, "frequency_cm-1": 49, "speed_km_per_s": 4.6, "lifetime_ps": null, "percent_of_heat": null}, {"branch": 2, "at": "q = (1/9, 1/9, 1/5)", "equivalent_wavevectors": 8, "frequency_cm-1": 57, "speed_km_per_s": 4.2, "lifetime_ps": null, "percent_of_heat": null}, {"branch": 2, "at": "q = (2/9, 1/9, 1/5)", "equivalent_wavevectors": 16, "frequency_cm-1": 79, "speed_km_per_s": 4.1, "lifetime_ps": null, "percent_of_heat": null}, {"branch": 1, "at": "q = (1/9, 0, 1/5)", "equivalent_wavevectors": 8, "frequency_cm-1": 37, "speed_km_per_s": 3.5, "lifetime_ps": null, "percent_of_heat": null}, {"branch": 2, "at": "q = (1/9, 1/9, 0)", "equivalent_wavevectors": 4, "frequency_cm-1": 42, "speed_km_per_s": 3.6, "lifetime_ps": null, "percent_of_heat": null}], "heat_capacity_weighted_anharmonic_linewidth_percent_of_frequency": 0.72, "cubic_forces_at_classical_thermal_displacements_percent_of_harmonic": 13, "four_phonon_percent_of_heat_carrying_phonons_scattering": 10, "tunnelling_percent_of_conductivity": 2}, "ground_state": {"method": "r²SCAN+U", "program": "dft", "energy_above_hull_meV_per_atom": 44, "magnetic_order": "antiferromagnetic"}, "notes_on_the_results": {"notes": ["The Born charges and ε∞ were averaged over the lattice's symmetry, which moved the charges by up to 13% of the largest one.", "The isotopes' scattering is by Tamura's formula, with each atom's density of modes from our own sum over 18,518 wavevectors, in place of phono3py's widths.", "The forces are those of the antiferromagnetic state that was calculated, at 0 K. Its spins then have less symmetry than the crystal, so the fit averages the force constants over their domains, and misses the harmonic forces by 1.4%. Heat that the spins carry is left out, and so is their scattering of phonons. That scattering would lower the lattice's part, above all where the spins are disordered. In our test at 300 K, MnF₂, MnO and MnTe, and NiO and Fe₂O₃ with a U, came out at 0.7 to 1.4 times their measured conductivities, but Cr₂O₃ at 3.4 times.", "In a piezoelectric crystal single modes' lifetimes are sensitive to the dynamical quadrupoles, which are left out. So the listed modes have no lifetimes or shares of the heat, and only the speed is given for the carriers.", "The conductivity would be 12% higher without four-phonon scattering, and 1% lower in the relaxation-time approximation.", "Our own correction for the longest sound waves, which phono3py's mesh samples poorly, gives 11% of the conductivity.", "By the fitted force constants, the lowest optical mode at Γ is 63 cm⁻¹, moving the atoms mostly perpendicular to c, with 100% of its kinetic energy on O (35% on O3 and 35% on O1); and the lowest mode of the waves that double the cell, at Z, is 63 cm⁻¹, moving the atoms mostly perpendicular to c, with 40% of its kinetic energy on Pt, 29% on Sn, 20% on O and 11% on Mn. A mode can be low because its atoms are heavy, so these shares needn't show which atom is held most loosely.", "A separate calculation of its harmonic spectrum, by frozen waves, found no imaginary mode at its own wavevectors."]}, "run_times": {"this_property": ["Drawing of randomly displaced supercells: 3 s on 4 vCPUs (AMD EPYC).", "r²SCAN+U single point, 44 runs (spin-polarised): from 45 s (108 atoms, 2×2×2 k-mesh) to 4.7 min (180 atoms, 2×2×2 k-mesh) on 16 vCPUs (AMD EPYC), summing to 67 min.", "PBEsol+U single point, 6 runs (36 atoms, 24 k-points, spin-polarised): 41 to 64 s each on 4 vCPUs (AMD EPYC), summing to 5.7 min.", "PBEsol+U single point, 2 runs (36 atoms, 96 k-points, spin-polarised): 31 to 42 s each on 16 vCPUs (AMD EPYC).", "PBEsol+U search for the lowest filling of the orbitals (36 atoms, 8 k-points, spin-polarised, light settings): 42 s on 4 vCPUs (AMD EPYC).", "PBEsol+U relaxation (36 atoms, 60 k-points, spin-polarised, 9 steps): 98 s on 16 vCPUs (AMD EPYC).", "PBEsol+U single point with band energies, 3 runs (36 atoms, 96 k-points, spin-polarised): from 51 s (bands at 27 k-points) to 2.1 min (bands at 130 k-points) on 16 vCPUs (AMD EPYC), summing to 3.8 min.", "PBEsol+U DFPT permittivity and Born charges with their ground state (36 atoms, 96 k-points, further k-points of its own for the field's response, spin-polarised): 4.6 min on 16 vCPUs (AMD EPYC).", "phono3py and FourPhonon, phonon Boltzmann transport with three-phonon scattering and randomly sampled four-phonon processes, after a fit of force constants to given forces (18 atoms, 405 three-phonon q-points): 3.1 min on 16 vCPUs (AMD EPYC).", "Together these used 22 vCPU-hours."]}}